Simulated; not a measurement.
{"formula": "Sm3Pt7Sb4", "space_group": "C2/m", "property": "orbital make-up of the electronic states", "method": {"name": "r²SCAN, with Löwdin's projections of the states", "program": "our DFT code", "known_error": "In our tests on 61 crystals, our DFT code and VASP agreed within 0.05 eV on a centre and 1 point on a share nine times in ten, but another choice of orbitals often changes a share by 10 to 60% of itself, and typically moves a centre by 0.1 eV, or by 0.3 for an early metal's d and 0.7 for a metal's p."}, "notes": ["Our DFT code projects the states on free atoms' orbitals, made orthogonal by Löwdin's method, and our own script averages over energy, so counts and shares are approximate.", "A shell's centre is the mean energy of the middle 80% of its filled states, over all its element's atoms, and its marks are the means around their 10% and 90% points. Its count includes its share of the bonds, so a formally empty shell has one too.", "Energies are from the Fermi level, and states are counted down to −12 eV, or −17 for Sm 5d, Sb 5s and Sb 5p. A shell may have gaps between its marks, so its centre is a mean and needn't be a level. Weight in a distant band can pull a mark far out, and the centre too.", "Densities of states are of both spins, and are converged to about 5%, except beside narrow peaks and in dips. Those at the Fermi level are averaged over about 0.1 eV, so beside a steep edge they take in its tail.", "The rest of the states lies in shells that aren't named, such as most elements' outer s, or in no orbital, as between the atoms. Most metals' empty p shells aren't projected on, so their neighbours' counts and shares take in part of that weight.", "The d shell of Sm is wide enough to take in part of the neighbours' states, so its weight in the filled states and at the Fermi level can be too high.", "These states are calculated without spin–orbit coupling, which would split Pt 5d and Sb 5p.", "The remaining notes are on the crystal's structure and ground state.", "Sm is calculated as trivalent, with its 4f electrons held in the core, so their moment and levels are left out. Its PAW file is pslibrary's, regenerated with an added f projector that was set by agreement with VASP.", "The ground state's values with spin–orbit coupling are our DFT code's without it, plus the changes that VASP finds in r²SCAN, since our DFT code can't add it with our PAW files that hold 4f electrons in the core."], "values": {"filled_shells": {"Sm 5d": {"electrons_per_atom": 2.2, "centre_eV": -3.08, "lower_mark_eV": -7.4, "upper_mark_eV": -0.5}, "Pt 5d": {"electrons_per_atom": 9.0, "centre_eV": -3.52, "lower_mark_eV": -5.5, "upper_mark_eV": -1.6}, "Sb 5s": {"electrons_per_atom": 1.6, "centre_eV": -10.23, "lower_mark_eV": -11.6, "upper_mark_eV": -3.5}, "Sb 5p": {"electrons_per_atom": 3.4, "centre_eV": -4.11, "lower_mark_eV": -6.6, "upper_mark_eV": -0.7}}, "states_at_the_fermi_level_per_eV_per_atom": 0.44, "mean_states_per_eV_per_atom_in_ranges_from_the_fermi_level": {"−1.5 to 0 eV": 0.51, "−0.3 to 0 eV": 0.47, "0 to 0.3 eV": 0.42, "0 to 1.5 eV": 0.32}, "shares_at_the_fermi_level_percent": {"Pt 5d": 38, "Sb 5p": 27, "Sm 5d": 21, "Sb 5s": 2, "the rest": 11}, "states_at_the_fermi_level_per_eV_per_atom_of_its_element": {"Sm 5d": 0.43, "Pt 5d": 0.34, "Sb 5s": 0.036, "Sb 5p": 0.41}}, "structure": {"cell": {"a": 16.586, "b": 4.272, "c": 10.471, "beta": 128.99}, "sites": [["Sm", "2a", 0, 0, 0], ["Sm", "4i", 0.3288, 0, 0.3152], ["Pt", "2c", 0, 0, 0.5], ["Pt", "4i", 0.1228, 0, 0.8447], ["Pt", "4i", 0.33, 0, 0.7294], ["Pt", "4i", 0.4832, 0, 0.6735], ["Sb", "4i", 0.1395, 0, 0.409], ["Sb", "4i", 0.3283, 0, 0.9742]], "relaxed_in": "r²SCAN", "starting_structure": "a measured one from the Crystallography Open Database"}, "ground_state": {"method": "r²SCAN", "program": "our DFT code", "energy_above_hull_meV_per_atom": 29, "magnetic_order_without_4f_moments": "none"}, "notes_on_the_results": {"notes": ["Within 1.5 eV of the Fermi level the density of states, per eV and atom and averaged over about 0.1 eV, is highest (0.61) at the lower end of that range. Within 1.5 eV of the Fermi level it is lowest (0.20) at +0.70 eV."]}, "run_times": {"this_property": ["Our DFT code, r²SCAN single point with density of states (14 atoms, 9×9×9 k-mesh, 17×17×17 k-mesh for the density of states): 4.7 min on 16 vCPUs (AMD EPYC)."]}}